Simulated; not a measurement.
{"formula": "La3ScO6", "space_group": "Cmc2_1", "property": "piezoelectric response", "method": {"name": "r²SCAN, from the Berry phases and stresses of strained cells, the Born charges and the vibrations at Γ, at 0 K", "program": "dft", "known_error": "In our tests of r²SCAN on three crystals like wurtzite, d₃₃ was 2 to 20% from the measured one, and a soft crystal's coefficients, or those whose electrons' and atoms' parts largely cancel, can be much further off."}, "notes": ["The coefficients are the independent ones of one domain, in Voigt's notation, with x along a and y in the plane of a and b. e is for a held strain, and d for a free crystal. Both change sign in the inverted crystal.", "The remaining notes are on the crystal's structure and ground state.", "The gap in r²SCAN is typically 20 to 30% too narrow, by our tests."], "structure": {"cell": {"a": 9.439, "b": 11.848, "c": 5.83}, "sites": [["La", "4a", 0, 0.1046, 0], ["La", "8b", 0.1948, 0.393, 0.0387], ["Sc", "4a", 0, 0.3117, 0.5695], ["O", "4a", 0, 0.284, 0.2276], ["O", "4a", 0, 0.4599, 0.7304], ["O", "8b", 0.1539, 0.239, 0.7431], ["O", "8b", 0.1598, 0.0124, 0.2714]], "relaxed_in": "r²SCAN", "starting_structure": "a calculated one from the Alexandria database"}, "values": {"largest_longitudinal_e_C_per_m2": 0.29, "largest_longitudinal_d_pC_per_N": 3.3, "largest_shear_d_pC_per_N": 7.7, "size_of_hydrostatic_d_pC_per_N": 0.1, "largest_longitudinal_g_mV_m_per_N": 21.5, "largest_thickness_coupling_k2_percent": 0.3, "largest_shear_thickness_coupling_k2_percent": 1.4, "largest_clamped_film_e31f_C_per_m2": 0.36, "largest_harvesting_figure_GPa": 0.85, "e_C_per_m2": {"e15": 0.28, "e24": 0.29, "e31": -0.14, "e32": 0.04, "e33": 0.19}, "d_pC_per_N": {"d15": 7.2, "d24": 7.7, "d31": -1.3, "d32": 0.3, "d33": 1.1}, "elastic_constants_GPa": {"C11": 187, "C12": 71.8, "C13": 82.7, "C22": 179, "C23": 75.3, "C33": 243, "C44": 37.9, "C55": 38.7, "C66": 37.4}}, "ground_state": {"method": "r²SCAN", "program": "dft", "energy_above_hull_meV_per_atom": 62, "magnetic_order": "none"}, "notes_on_the_results": {"notes": ["The longitudinal e is largest in size along (x, y, z) = (0.00, 0.73, 0.69), at +0.29 C/m². Of that, −0.07 comes from the electrons with the atoms held, and +0.36 from the atoms' shifts.", "A plate's most nearly longitudinal thickness vibration has a coupling k² of up to 0.3%, with the plate's normal along (x, y, z) = (0.00, 0.76, 0.65). Along it, the static permittivity with the cell held is 17.3, and the stiffness against stretching is 177 GPa. A shear thickness vibration's k² is up to 1.4%, with the normal along b. Its motion is along (x, y, z) = (0.00, 0.00, 1.00), with an e of 0.29 C/m² in size and a stiffness at zero field of 37.9 GPa. The static permittivity along that normal is 17.3.", "In a film that its substrate holds in the plane, the transverse coefficient e₃₁,f, which is the charge on its faces for a stretch in the plane, is up to 0.36 C/m² in size, with the film's normal along (x, y, z) = (0.00, 0.89, 0.45). With that normal, e₃₁,f is −0.36 C/m² for a stretch along (x, y, z) = (0.00, −0.45, 0.89), against −0.18 for one across that. Of the −0.36, +0.31 comes from the electrons with the atoms held, and −0.67 from the atoms' shifts. The harvesting figure e₃₁,f²/ε is up to 0.85 GPa, with the normal along (x, y, z) = (0.00, 0.89, 0.45), where the film's relative permittivity is 17.4.", "In size, the largest longitudinal d is 3.3 pC/N, along (x, y, z) = (0.00, 0.78, 0.62). The largest voltage coefficient g of a plate with electrodes on its faces, which is d over the free crystal's permittivity, both along its normal, is 21.5 mV m/N, along (x, y, z) = (0.00, 0.78, 0.63). The largest shear coefficient of any cut is 7.7 pC/N in size, with the field along b, and the shear in a plane that contains the field. The hydrostatic coefficient, which is the polarisation that an equal pressure on all sides gives, is 0.1 pC/N in size. For a field along the polar axis, in whichever sense gives the larger result, the least of the three principal strain coefficients is −1.1 pC/N.", "The remaining notes are on the crystal's structure and ground state.", "Another structure of this formula, one from the Materials Project in space group R-3, lies 18 meV per atom below the crystal."]}, "run_times": {"this_property": ["r²SCAN DFPT Γ-point phonons, permittivity and Born charges with their ground state (20 atoms, 32 k-points, further k-points of its own for the field's response): 51 s on 16 vCPUs (AMD EPYC).", "r²SCAN single point with Berry-phase polarisation, 7 runs (20 atoms, 80 k-points): 20 to 28 s each on 4 vCPUs (AMD EPYC), summing to 3.0 min.", "Together these used 26 vCPU-minutes."]}}